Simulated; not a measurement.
{"formula": "CsLaMo2O8", "space_group": "P-3m1", "property": "electric field gradients and quadrupole couplings", "method": {"name": "r²SCAN", "program": "dft", "known_error": "In our tests on 74 crystals, 83 quadrupole couplings of various elements lay typically 10% from the measured ones, and within 25% four times in five, though small ones can be far off."}, "notes": ["The gradients are for atoms at rest. Vzz is the tensor's principal value of largest size. A coupling is the size of eQVzz/h, for the isotope's tabulated quadrupole moment Q (Stone, IAEA, INDC(NDS)-0833, 2021). A site's number counts its element's sites in the structure's order.", "The remaining notes are on the crystal's structure and ground state.", "In a wide-gap oxide of Ti, V, Nb, Ta, Mo or W, the gap in r²SCAN is typically 0 to 15% below the measured edge of absorption, by our tests."], "values": {"sites": {"Cs": {"Vzz_1e21_V_per_m2": -4.83, "asymmetry": 0.0, "isotope": "133Cs", "quadrupole_coupling_size_MHz": 0.4, "highest_NQR_line_MHz": 0.086}, "La": {"Vzz_1e21_V_per_m2": -10.1, "asymmetry": 0.0, "Vzz_axis": "along c", "isotope": "139La", "quadrupole_coupling_size_MHz": 50.2, "highest_NQR_line_MHz": 10.8}, "Mo": {"Vzz_1e21_V_per_m2": 0.72, "asymmetry": 0.0, "isotope": "95Mo", "quadrupole_coupling_size_MHz": 0.382, "highest_NQR_line_MHz": 0.115}, "O1": {"Vzz_1e21_V_per_m2": 0.3, "asymmetry": 0.0, "isotope": "17O", "quadrupole_coupling_size_MHz": 0.185, "highest_NQR_line_MHz": 0.055}, "O2": {"Vzz_1e21_V_per_m2": 2.22, "asymmetry": 0.51, "isotope": "17O", "quadrupole_coupling_size_MHz": 1.38, "highest_NQR_line_MHz": 0.394}}}, "structure": {"cell": {"a": 6.15, "c": 8.357}, "sites": [["Cs", "1a", 0, 0, 0], ["La", "1b", 0, 0, 0.5], ["Mo", "2d", "1/3", "2/3", 0.2497], ["O", "2d", "1/3", "2/3", 0.0437], ["O", "6i", 0.1751, 0.8249, 0.3193]], "relaxed_in": "r²SCAN", "starting_structure": "a calculated one from the Open Quantum Materials Database"}, "ground_state": {"method": "r²SCAN", "program": "dft", "energy_above_hull_meV_per_atom": 45, "magnetic_order": "none"}, "notes_on_the_results": {"notes": ["The remaining notes are on the crystal's structure and ground state.", "The crystal lies 45 meV per atom above another structure of this formula, one from our own calculations in space group P4/nnc."]}, "run_times": {"this_property": ["r²SCAN single point with electric field gradients (12 atoms, 144 k-points): 18 s on 4 vCPUs (Intel Xeon)."]}}